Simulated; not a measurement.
{"formula": "Ag2MnF8", "space_group": "P-3m1", "property": "orbital make-up of the electronic states", "method": {"name": "r²SCAN+U (U = 1.7 eV on Mn), with Löwdin's projections of the states", "program": "our DFT code", "known_error": "In our tests on eleven compounds of Cr to Ni, VASP's U, which acts on other orbitals than our DFT code's, gave the d states 1 to 9 points more of the valence edge, in one made the lowest empty state another band's, and moved the d states' centre up by up to 0.4 eV and the anion's p down by up to 0.6 in the five where those were compared, while another choice of orbitals often changes a share by 10 to 60% of itself."}, "notes": ["Our DFT code projects the states on free atoms' orbitals, made orthogonal by Löwdin's method, and our own script averages over energy, so counts and shares are approximate.", "A shell's centre is the mean energy of the middle 80% of its filled states, over all its element's atoms, and its marks are the means around their 10% and 90% points. Its count includes its share of the bonds, so a formally empty shell has one too.", "What a shell has below the lowest energy that is counted, as in the 2s bands of N, O and F, is left out, so its count can be short.", "Energies are from the valence-band top, and states are counted down to −12 eV. A shell may have gaps between its marks, so its centre is a mean and needn't be a level. Weight in a distant band can pull a mark far out, and the centre too.", "The U lowers the filled states of the shell that it acts on and raises the empty ones, so these figures depend on its size.", "The shares of the highest filled and the lowest empty state are means over any states that are degenerate with them. Those within 0.3 eV can differ, since a flatter band nearby can outweigh that state.", "The rest of the states lies in shells that aren't named, such as most elements' outer s, or in no orbital, as between the atoms. Most metals' empty p shells aren't projected on, so their neighbours' counts and shares take in part of that weight.", "The remaining notes are on the crystal's structure and ground state.", "r²SCAN+U can choose the wrong magnetic order, or give one to a crystal that really has none."], "caution": "The crystal's structure or ground state is in some doubt; see the notes after the results.", "values": {"filled_shells": {"Ag 4d": {"electrons_per_atom": 9.3, "centre_eV": -1.96, "lower_mark_eV": -4.5, "upper_mark_eV": -0.5}, "Mn 3d": {"electrons_per_atom": 4.6, "centre_eV": -4.01, "lower_mark_eV": -5.4, "upper_mark_eV": -0.9}, "F 2p": {"electrons_per_atom": 5.6, "centre_eV": -2.71, "lower_mark_eV": -5.1, "upper_mark_eV": -0.7}}, "shares_within_0.3_eV_of_the_valence_band_top_percent": {"F 2p": 47, "Ag 4d": 45, "Mn 3d": 7, "the rest": 2}, "shares_within_0.3_eV_of_the_conduction_band_bottom_percent": {"Ag 4d": 57, "F 2p": 35, "Mn 3d": 4, "the rest": 5}, "shares_of_the_highest_filled_state_percent": {"Ag 4d": 49, "F 2p": 48, "Mn 3d": 1, "the rest": 2}, "shares_of_the_lowest_empty_state_percent": {"Ag 4d": 56, "F 2p": 33, "Mn 3d": 7, "the rest": 4}}, "structure": {"cell": {"a": 6.419, "c": 4.142}, "sites": [["Ag", "2d", "1/3", "2/3", 0.2127], ["Mn", "1a", 0, 0, 0], ["F", "2d", "1/3", "2/3", 0.715], ["F", "6i", 0.1354, 0.8646, 0.2422]], "relaxed_in": "r²SCAN+U (U = 1.7 eV on Mn)", "starting_structure": "a calculated one from the Alexandria database"}, "ground_state": {"method": "r²SCAN+U", "program": "our DFT code", "energy_above_hull_meV_per_atom": 76, "magnetic_order": "antiferromagnetic"}, "notes_on_the_results": {"notes": ["The remaining notes are on the crystal's structure and ground state.", "Another structure of this formula, one from Alexandria in space group C2/m, lies 37 meV per atom below the crystal.", "The crystal has moments on Ag, which has no U, and in our tests on such compounds the gap in r²SCAN+U was typically a third of HSE06's."]}, "run_times": {"this_property": ["Our DFT code, r²SCAN+U single point with density of states (22 atoms, 144 k-points, 700-point k-mesh for the density of states, spin-polarised): 38 s on 16 vCPUs (AMD EPYC)."]}}